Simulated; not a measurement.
{"formula": "CdS", "space_group": "R3m", "property": "Bader charges", "method": {"name": "r²SCAN+rVV10, with Bader's analysis of the density", "program": "our DFT code", "known_error": "In our tests on over 100 crystals, our DFT code's and VASP's mean charges of an element differed by 0.01 e in the median, and by about 0.3 e at most, in perchlorates, where our DFT code's match a calculation with all the electrons."}, "notes": ["A Bader charge is not an oxidation state: in a salt it's usually smaller, and in an alloy it also counts how the atoms share the space.", "Our own script averages the atoms' charges, and gives any maximum of the density on a bond between two like atoms of a non-metal or metalloid to those atoms.", "The remaining notes are on the crystal's structure and ground state.", "The gap in r²SCAN+rVV10 is typically 20 to 30% too narrow, by our tests."], "structure": {"cell": {"a": 4.139, "c": 60.745}, "sites": [["Cd", "3a", 0, 0, 0], ["Cd", "3a", 0, 0, 0.1111], ["Cd", "3a", 0, 0, 0.2222], ["Cd", "3a", 0, 0, 0.3889], ["Cd", "3a", 0, 0, 0.6111], ["Cd", "3a", 0, 0, 0.8334], ["S", "3a", 0, 0, 0.0417], ["S", "3a", 0, 0, 0.1528], ["S", "3a", 0, 0, 0.2639], ["S", "3a", 0, 0, 0.4307], ["S", "3a", 0, 0, 0.6528], ["S", "3a", 0, 0, 0.8751]], "relaxed_in": "r²SCAN+rVV10", "starting_structure": "a calculated one from the Alexandria database"}, "values": {"mean_charges_e": {"Cd": 0.93, "S": -0.93}, "mean_basin_volumes_Å3": {"Cd": 20.5, "S": 29.6}}, "ground_state": {"method": "r²SCAN+rVV10", "program": "our DFT code", "energy_above_hull_meV_per_atom": 0, "magnetic_order": "none"}, "run_times": {"this_property": ["Our DFT code, r²SCAN+rVV10 single point with Bader charges (12 atoms, 169 k-points): 48 s on 4 vCPUs (AMD EPYC)."]}}